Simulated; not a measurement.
{"what": "the Si 2p XPS line at a defect", "defect": "a vacancy of Si", "place": "7.5 Å into the Si from interface 1, the (001) interface of Si₀.₇₅Ge₀.₂₅ under Si", "stack": "Si₀.₇₅Ge₀.₂₅ on Si(001)", "series": ["XPS lines: the Si vacancy in a stack of Si₀.₇₅Ge₀.₂₅ on Si(001), by its depth at interface 1, the (001) interface of Si₀.₇₅Ge₀.₂₅ under Si"], "model": "The clean cell has 240 atoms and is 12.2 × 12.2 Å in the plane. It repeats 17 Å of Si₀.₇₅Ge₀.₂₅ and 16 Å of Si, with no vacuum. The cell is a coherent (001) superlattice of 17 Å of Si₀.₇₅Ge₀.₂₅ and 16 Å of Si, with Si's r²SCAN lattice constant in the plane (a = 5.444 Å). The Si₀.₇₅Ge₀.₂₅ is compressed by 0.9%. The alloy is quasi-random, with nearly its mean composition in each plane, and its band edges are those of a small cell that was chosen to match larger random ones'. It was built from the ideal lattices, and r²SCAN relaxed its atoms and, with the alloy ordered, its period.", "method": "XPS binding energies by ΔSCF in VASP 6.6.1, with plane waves to 420 eV and PAW potentials, in the screened hybrid HSE06, the meta-GGA r²SCAN and the GGA PBEsol, each self-consistent. A binding energy is the total energy with one core electron taken from one atom, less the ground state's, with the atoms held. The valence electrons relax about the hole. The hole is spherical and has no spin, and the other core electrons are frozen, so there are no multiplets, spin–orbit splittings, satellites or widths. The structures were relaxed beforehand in our DFT code's HSE06. The runs have the one k-point (¼, ¼, ¼). The electron leaves the cell, and the hole's periodic images are removed by this study's own solution of Komsa and Pasquarello's model, with the layers' calculated optical permittivities. That leaves a lone hole at its nearest interface, with the thick layer on each side going on for ever, and with any layer of under 8.5 Å between them as it is. No layer has free carriers. The defect has the lowest form that a search found near its site, from starts that were built by rule or proposed by learned potentials. It's named as it was built, and its bonds show what it became. Only a few of the added and near atoms have a hole. Most near ones were picked for a bond to an added atom or for the largest change of their potential in our DFT code, so they aren't typical. Each charge has the spin that a search for lower electronic states found in our DFT code, and keeps it with the hole. Of the charges that stayed at the defect, those given are up to three that HSE06 has lowest as the Fermi level crosses the gap of Si₀.₇₅Ge₀.₂₅, with the one at its top, and the neutral one of a bare O vacancy. None under −4 was tried, and those over +4 only for some impurities and added protons. The defect's own images are removed by that model too, with static permittivities, and its cell is lined up with the clean stack at the far atoms. The PAW files are Ge_d_GW and Si_GW. VASP's warning from BRMIX comes once, as a charged cell's run starts from neutral atoms' densities, and is harmless there. Where mixing didn't settle, a run went on by direct minimisation, and any error from FEXCP is that first try's.", "known_errors": "Against measurements, this study's HSE06 values (r²SCAN's at metals) were off on average by 0.32 eV (28.4%) in 55 shifts of atoms at interfaces or defects (with the right sign in 50 of the 51 of 0.3 eV or more), 0.33 eV (12.1%) in 16 shifts between layers (with the right sign in 16 of the 16 of 0.3 eV or more) and 0.42 eV (42% of a typical shift of 1 eV) in 38 lines counted from another element's or from a metal's Fermi level. Our marks are 25% with nine right signs in ten for each of the first two groups, and 0.5 eV for the third. By those, the first misses. Without GeO₂'s values, whose miss led us to change Ge's PAW file, the first group was 0.29 eV (26.6%) off, and the first misses. 49 more measured values have no calculated one. A measured peak's assignment to a bonding is itself often inferred, and some were measured on another shell, as Ga's and Ge's 3d. Of the shifts in the first two groups, Si's 36 were 0.20 eV (10.8%) off. As a test of the frozen core, HSE06's shifts between gas molecules were set against all-electron ΔSCF in PySCF: Si 2p was, on average over 5 shifts, 0.26 eV (12%) too large. In r²SCAN, a cell of twice the area moved six shifts in three clean stacks by up to 0.04 eV (4% of a shift of 1 eV), and a 4 × 4 mesh of k-points by up to 0.01. A shift between two layers includes this model's interface dipole. Its error can only be judged from the band offsets, which have the functional's own error too. In our DFT code's HSE06 its barrier for holes from Si₀.₇₅Ge₀.₂₅ into Si, as a mean over its interfaces, is 0.04 eV (21%) over the median of 4 laboratories' measurements. Over this study's defects the size checks average 0.02, 0.03 and 0.07 eV at charges 0, ±1 and ±2 (about 9, 3 and 6% of the initial-state changes), though far-reaching forms have none. At ±3 and ±4, where few have one, the correction for the defect's images averages 0.4 eV (25%). No higher charge has one, so those are the least sure. ", "notes": ["In HSE06, r²SCAN and PBEsol the hole on Si185 in charge −1 moves the unpaired electrons among the defect's atoms, which is counted in its screening, though sudden photoemission need not do that.", "An unpaired electron splits the lines of the atoms that it lies on, and the values are of the mean."], "conventions": "A shift is positive where the binding energy is higher, and counts from a layer's mean line in the clean stack: Si 2p from that of the Si₀.₇₅Ge₀.₂₅. A mean line is that of the layer's regular inner atoms, with their mean initial state and the mean screening of up to three of them. A shift's initial-state part is that of the core's Kohn–Sham level in the ground state, and its final-state part is the rest, which comes from how the hole is screened. Each binding energy is calculated as a difference from the same line in a gas, and put on an absolute scale by the measured Si 2p at 107.3 eV in SiH₄ (as given in Ozaki, arXiv:1607.05544, 2016). A shift uses no measured value. The valence edge of Si₀.₇₅Ge₀.₂₅ is its bulk's, at the layer's middle in the clean stack, in each functional's own bands, and a crystal's includes spin–orbit coupling. Its distance from this cell's last filled level is our DFT code's, with r²SCAN's for PBEsol. A measurement from the Fermi level is higher by that level's height over the edge. An IAO charge is an atom's charge in our DFT code's intrinsic atomic orbitals, in HSE06, without the hole. Atoms keep their numbers in the clean stack. A depth counts from the plane that divides two layers, which an interface's own atoms can lie on either side of. Interface 1 is the (001) interface of Si₀.₇₅Ge₀.₂₅ under Si. Interface 2 is the (001) interface of Si under Si₀.₇₅Ge₀.₂₅. Added atoms follow the last. A change is an atom's binding energy with the defect, less its own in the clean stack. Places in Å count from the defect's centre, with z across the layers. A size check is what a cell of twice the area, relaxed again, would add to a line's initial-state part, going by the potential at that atom in our DFT code's HSE06. The values don't include it.", "mean_lines_of_the_clean_stack": [{"line": "Si 2p", "layer": "Si₀.₇₅Ge₀.₂₅", "inner_atoms": 60, "of_which_a_hole_counts_in_the_mean": 1, "shift_eV": "the zero", "Si 2p binding energy from the valence edge of Si₀.₇₅Ge₀.₂₅, eV": {"HSE06": 99.37, "r²SCAN": 99.5, "PBEsol": 99.82}, "standard_deviation_of_their_initial_state_shifts_in_PBEsol_eV": 0.05, "slope_of_the_layer's_initial_state_shifts_along_z_in_PBEsol_eV_per_nm": 0.0, "part of the line that is screening by the other layers, in the continuum model, eV": 0.0}, {"line": "Si 2p", "layer": "Si", "inner_atoms": 80, "of_which_a_hole_counts_in_the_mean": 1, "shift_eV": {"HSE06": 0.0, "r²SCAN": 0.0, "PBEsol": 0.0}, "Si 2p binding energy from the valence edge of Si₀.₇₅Ge₀.₂₅, eV": {"HSE06": 99.37, "r²SCAN": 99.5, "PBEsol": 99.81}, "standard_deviation_of_their_initial_state_shifts_in_PBEsol_eV": 0.0, "slope_of_the_layer's_initial_state_shifts_along_z_in_PBEsol_eV_per_nm": 0.0, "part of the line that is screening by the other layers, in the continuum model, eV": 0.0}], "the_same_atoms_in_the_clean_stack": [{"atom": "Si185", "place": "7.5 Å into the Si from interface 2", "bonds_angstrom": {"Si175": 2.357, "Si195": 2.357, "Si200": 2.357, "Si180": 2.358}, "iao_charge": 0.0, "Si 2p shift, eV": {"HSE06": 0.01, "r²SCAN": 0.0, "PBEsol": 0.0}, "parts_of_PBEsol's_shift_eV": {"initial_state": -0.03, "final_state": 0.03}}, {"atom": "Si173", "place": "7.5 Å into the Si from interface 1", "bonds_angstrom": {"Si183": 2.356, "Si190": 2.356, "Si162": 2.356, "Si166": 2.357}, "iao_charge": 0.0, "Si 2p shift, eV": {"HSE06": 0.0, "r²SCAN": -0.01, "PBEsol": -0.01}, "parts_of_PBEsol's_shift_eV": {"initial_state": -0.04, "final_state": 0.03}}], "with_the_defect": [{"charge": "0", "net_spin_moment_mu_B": 0, "Fermi levels at which our DFT code's HSE06 has it lowest of the charges that stayed at the defect, in eV over the valence edge of Si₀.₇₅Ge₀.₂₅ where that layer comes nearest, in a gap of 0.91 eV": [0.0, 0.47], "place": "7.5 Å into the Si from interface 1", "atoms_with_a_hole": [{"atom": "Si185", "which": "2.0 Å from the defect's centre", "place": "7.8 Å into the Si from interface 2", "bonds_angstrom": {"Si175": 2.358, "Si195": 2.36, "Si200": 2.503}, "bond_angles_degrees": [100, 100, 108], "iao_charge": -0.02, "Si 2p shift, eV": {"HSE06": 0.05, "r²SCAN": -0.08, "PBEsol": -0.07}, "parts_of_PBEsol's_shift_eV": {"initial_state": 0.38, "final_state": -0.45}, "change_eV": {"HSE06": 0.04, "r²SCAN": -0.08, "PBEsol": -0.07}, "parts_of_PBEsol's_change_eV": {"initial_state": 0.41, "final_state": -0.48}, "size_check_eV": 0.0}, {"atom": "Si173", "which": "3.8 Å from the defect's centre", "place": "7.5 Å into the Si from interface 1", "bonds_angstrom": {"Si162": 2.34, "Si166": 2.352, "Si190": 2.358, "Si183": 2.361}, "iao_charge": 0.0, "Si 2p shift, eV": {"HSE06": -0.14, "r²SCAN": -0.17, "PBEsol": -0.17}, "parts_of_PBEsol's_shift_eV": {"initial_state": -0.14, "final_state": -0.03}, "change_eV": {"HSE06": -0.14, "r²SCAN": -0.17, "PBEsol": -0.17}, "parts_of_PBEsol's_change_eV": {"initial_state": -0.11, "final_state": -0.06}, "size_check_eV": 0.01}], "near_atoms_angstrom": {"Si190": [1.73, 0.3, 1.04], "Si185": [-1.73, -0.31, 1.05], "Si170": [0.79, -1.59, -1.04], "Si165": [-0.79, 1.59, -1.04], "Si196": [1.16, 2.25, 2.51], "Si160": [-1.09, -2.29, -2.51], "Si200": [-1.16, -2.26, 2.51], "Si156": [1.1, 2.29, -2.51], "Si155": [-2.46, 1.21, -2.67], "Si152": [2.46, -1.22, -2.67], "Si192": [2.45, -1.25, 2.66], "Si173": [3.65, 1.16, -0.02], "Si195": [-2.45, 1.25, 2.66], "Si175": [-3.65, -1.17, -0.02], "Si171": [-1.28, 3.64, 0.02], "Si172": [1.28, -3.64, 0.02], "Si150": [1.81, 0.6, -4.01]}, "PBEsol's initial-state changes of the near atoms' lines, with no hole, eV": {"Si190 2p": 0.4, "Si185 2p": 0.41, "Si170 2p": 0.35, "Si165 2p": 0.36, "Si196 2p": 0.22, "Si160 2p": 0.21, "Si200 2p": 0.22, "Si156 2p": 0.21, "Si155 2p": -0.11, "Si152 2p": -0.12, "Si192 2p": -0.1, "Si173 2p": -0.11, "Si195 2p": -0.1, "Si175 2p": -0.1, "Si171 2p": -0.11, "Si172 2p": -0.11, "Si150 2p": -0.04}}, {"charge": "−1", "net_spin_moment_mu_B": 1, "hirshfeld_spins_in_dft's_HSE06": {"Si165": 0.21, "Si185": 0.25}, "Fermi levels at which our DFT code's HSE06 has it lowest of the charges that stayed at the defect, in eV over the valence edge of Si₀.₇₅Ge₀.₂₅ where that layer comes nearest, in a gap of 0.91 eV": [0.48, 0.61], "place": "7.5 Å into the Si from interface 1", "atoms_with_a_hole": [{"atom": "Si185", "which": "2.1 Å from the defect's centre", "place": "7.6 Å into the Si from interface 2", "bonds_angstrom": {"Si175": 2.349, "Si195": 2.351, "Si200": 2.4}, "bond_angles_degrees": [104, 104, 105], "iao_charge": -0.15, "Si 2p shift, eV": {"HSE06": -1.0, "r²SCAN": -0.99, "PBEsol": -0.83}, "parts_of_PBEsol's_shift_eV": {"initial_state": -0.43, "final_state": -0.4}, "change_eV": {"HSE06": -1.0, "r²SCAN": -0.99, "PBEsol": -0.83}, "parts_of_PBEsol's_change_eV": {"initial_state": -0.39, "final_state": -0.44}, "size_check_eV": -0.04}, {"atom": "Si173", "which": "3.8 Å from the defect's centre", "place": "7.5 Å into the Si from interface 1", "bonds_angstrom": {"Si162": 2.339, "Si166": 2.363, "Si183": 2.369, "Si190": 2.383}, "iao_charge": -0.02, "Si 2p shift, eV": {"HSE06": -0.37, "r²SCAN": -0.38, "PBEsol": -0.34}, "parts_of_PBEsol's_shift_eV": {"initial_state": -0.3, "final_state": -0.04}, "change_eV": {"HSE06": -0.37, "r²SCAN": -0.37, "PBEsol": -0.33}, "parts_of_PBEsol's_change_eV": {"initial_state": -0.27, "final_state": -0.06}, "size_check_eV": 0.0}], "near_atoms_angstrom": {"Si190": [1.64, 0.26, 0.96], "Si170": [0.8, -1.51, -0.98], "Si165": [-0.62, 1.67, -1.18], "Si185": [-1.71, -0.5, 1.2], "Si196": [1.13, 2.21, 2.47], "Si160": [-1.08, -2.24, -2.48], "Si156": [1.14, 2.42, -2.63], "Si200": [-1.23, -2.37, 2.63], "Si192": [2.4, -1.26, 2.63], "Si173": [3.61, 1.16, -0.04], "Si155": [-2.39, 1.27, -2.66], "Si152": [2.45, -1.18, -2.65], "Si175": [-3.63, -1.18, 0.04], "Si195": [-2.46, 1.18, 2.67], "Si172": [1.25, -3.62, 0.03], "Si171": [-1.25, 3.63, -0.04], "Si205": [-0.63, 1.78, 4.0]}, "PBEsol's initial-state changes of the near atoms' lines, with no hole, eV": {"Si190 2p": 0.32, "Si170 2p": 0.24, "Si165 2p": -0.45, "Si185 2p": -0.39, "Si196 2p": 0.05, "Si160 2p": 0.06, "Si156 2p": -0.26, "Si200 2p": -0.25, "Si192 2p": -0.27, "Si173 2p": -0.27, "Si155 2p": -0.35, "Si152 2p": -0.28, "Si175 2p": -0.35, "Si195 2p": -0.34, "Si172 2p": -0.29, "Si171 2p": -0.35, "Si205 2p": -0.24}}, {"charge": "−2", "net_spin_moment_mu_B": 0, "Fermi levels at which our DFT code's HSE06 has it lowest of the charges that stayed at the defect, in eV over the valence edge of Si₀.₇₅Ge₀.₂₅ where that layer comes nearest, in a gap of 0.91 eV": [0.62, 0.91], "place": "7.5 Å into the Si from interface 1", "new_bonds_angstrom": {"Si170–Si190": 2.63}, "broken_bonds_angstrom": {"Si173–Si190": 2.66}, "atoms_with_a_hole": [{"atom": "Si185", "which": "2.1 Å from the defect's centre", "place": "7.5 Å into the Si from interface 2", "bonds_angstrom": {"Si195": 2.357, "Si200": 2.357, "Si175": 2.428}, "bond_angles_degrees": [100, 101, 108], "iao_charge": -0.11, "Si 2p shift, eV": {"HSE06": -0.94, "r²SCAN": -0.93, "PBEsol": -0.8}, "parts_of_PBEsol's_shift_eV": {"initial_state": -0.64, "final_state": -0.16}, "change_eV": {"HSE06": -0.95, "r²SCAN": -0.93, "PBEsol": -0.8}, "parts_of_PBEsol's_change_eV": {"initial_state": -0.61, "final_state": -0.19}, "size_check_eV": 0.04}, {"atom": "Si173", "which": "3.5 Å from the defect's centre", "place": "7.5 Å into the Si from interface 1", "bonds_angstrom": {"Si162": 2.357, "Si166": 2.358, "Si183": 2.427}, "bond_angles_degrees": [100, 101, 108], "iao_charge": -0.11, "Si 2p shift, eV": {"HSE06": -0.91, "r²SCAN": -0.89, "PBEsol": -0.76}, "parts_of_PBEsol's_shift_eV": {"initial_state": -0.6, "final_state": -0.16}, "change_eV": {"HSE06": -0.91, "r²SCAN": -0.88, "PBEsol": -0.75}, "parts_of_PBEsol's_change_eV": {"initial_state": -0.56, "final_state": -0.19}, "size_check_eV": 0.01}], "near_atoms_angstrom": {"Si190": [0.92, 0.3, 0.68], "Si170": [0.77, -1.62, -1.11], "Si165": [-0.38, 1.75, -1.12], "Si185": [-1.53, -0.5, 1.38], "Si196": [1.07, 2.23, 2.47], "Si192": [2.21, -1.14, 2.47], "Si173": [3.36, 1.11, -0.01], "Si160": [-1.07, -2.32, -2.55], "Si155": [-2.26, 1.22, -2.56], "Si175": [-3.47, -1.15, 0.08], "Si200": [-1.24, -2.42, 2.73], "Si171": [-1.23, 3.65, -0.01], "Si156": [1.23, 2.47, -2.69], "Si152": [2.48, -1.22, -2.68], "Si172": [1.26, -3.64, -0.01], "Si195": [-2.47, 1.19, 2.72], "Si145": [-1.75, -0.58, -3.99]}, "PBEsol's initial-state changes of the near atoms' lines, with no hole, eV": {"Si190 2p": 0.43, "Si170 2p": -0.51, "Si165 2p": -0.57, "Si185 2p": -0.61, "Si196 2p": -0.51, "Si192 2p": -0.56, "Si173 2p": -0.56, "Si160 2p": -0.26, "Si155 2p": -0.29, "Si175 2p": -0.31, "Si200 2p": -0.59, "Si171 2p": -0.52, "Si156 2p": -0.56, "Si152 2p": -0.54, "Si172 2p": -0.53, "Si195 2p": -0.57, "Si145 2p": -0.38}}], "agreement_of_the_functionals_on_the_changes": {"margin": 0.1, "all methods": {"on_each_atom's_sign": {"agree": 5, "disagree": 0, "too_close_to_tell": 1}, "on_each_pair's_order": {"agree": 11, "disagree": 0, "too_close_to_tell": 4}}, "r²SCAN against HSE06": {"on_each_atom's_sign": {"agree": 5, "disagree": 0, "too_close_to_tell": 1}, "on_each_pair's_order": {"agree": 11, "disagree": 0, "too_close_to_tell": 4}, "mean_difference": -0.015, "mean_absolute_difference_as_percent_of_the_mean_size": 6.2, "mean_absolute_difference_in_changes_between_atoms_as_percent_of_their_mean_size": 11.1}, "PBEsol against HSE06": {"on_each_atom's_sign": {"agree": 5, "disagree": 0, "too_close_to_tell": 1}, "on_each_pair's_order": {"agree": 11, "disagree": 0, "too_close_to_tell": 4}, "mean_difference": 0.0633, "mean_absolute_difference_as_percent_of_the_mean_size": 19.4, "mean_absolute_difference_in_changes_between_atoms_as_percent_of_their_mean_size": 25.5}}, "median minutes for one hole on 32 CPUs, with each functional starting from the last one's orbitals": {"PBEsol": 4.3, "r²SCAN": 6.3, "HSE06": 26.0}, "run_times": ["single points of the ground state in VASP, in PBEsol, then r²SCAN, then HSE06, 4 runs (239 to 240 atoms): 2,741 to 5,238 s each on 32 vCPUs (AMD EPYC).", "single points with a core hole in VASP, in PBEsol, then r²SCAN, then HSE06, 10 runs (239 to 240 atoms): 1,564 to 4,411 s each on 32 vCPUs (AMD EPYC, Intel Xeon).", "single points with a core hole in VASP, in PBEsol, then r²SCAN (239 atoms): 931 s on 32 vCPUs (Intel Xeon)."]}